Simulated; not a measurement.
{"formula": "NbNiCu", "space_group": "Imm2", "property": "electric field gradients and quadrupole couplings", "method": {"name": "r²SCAN", "program": "our DFT code", "known_error": "In our tests on 74 crystals, 83 quadrupole couplings of various elements lay typically 10% from the measured ones, and within 25% four times in five, though small ones can be far off."}, "notes": ["The gradients are for atoms at rest. Vzz is the tensor's principal value of largest size. A coupling is the size of eQVzz/h, for the isotope's tabulated quadrupole moment Q (Stone, IAEA, INDC(NDS)-0833, 2021).", "The gradient at Ni is less sure than the known error says. In our repeats of gradients over 0.3 × 10²¹ V/m² that passed our other checks, our DFT code's and VASP's sizes differed by over a quarter at 17 of 48 sites of Ni and 12 of 44 of Ir, against 4% of all others."], "caution": "Some of these results are doubtful; see the notes after them.", "values": {"sites": {"Nb": {"Vzz_1e21_V_per_m2": 3.63, "asymmetry": 0.72, "isotope": "93Nb", "quadrupole_coupling_size_MHz": 28.0, "highest_NQR_line_MHz": 4.47}, "Ni": {"Vzz_1e21_V_per_m2": -2.63, "asymmetry": 0.93, "isotope": "61Ni", "quadrupole_coupling_size_MHz": 10.3, "highest_NQR_line_MHz": 5.85}, "Cu": {"Vzz_1e21_V_per_m2": 1.91, "asymmetry": 0.31, "Vzz_axis": "along c (along its bonds to Nb and Ni)", "isotope": "63Cu", "quadrupole_coupling_size_MHz": 10.1, "highest_NQR_line_MHz": 5.15}}}, "structure": {"cell": {"a": 2.692, "b": 3.697, "c": 7.96}, "sites": [["Nb", "2a", 0, 0, 0], ["Ni", "2a", 0, 0, 0.3288], ["Cu", "2a", 0, 0, 0.6752]], "relaxed_in": "r²SCAN", "starting_structure": "a calculated one from the Alexandria database"}, "ground_state": {"method": "r²SCAN", "program": "our DFT code", "energy_above_hull_meV_per_atom": 68, "magnetic_order": "none"}, "notes_on_the_results": {"notes": ["By Löwdin's projections, Cu's d orbitals hold 9.64 electrons, and dxy + dx²−y² − (dxz + dyz)/2 − dz² is +0.05, with z along the axis of Vzz. These counts move charge from anions to cations, so they compare only between sites with like neighbours, and to about 0.03 electron. A positive imbalance makes Vzz more positive, but uneven p orbitals, which aren't counted, often outweigh it.", "At Nb and Ni, a coarser mesh of k-points may change the gradient by up to a quarter, or by 0.04 × 10²¹ V/m² where it is small.", "Where the asymmetry is near 1, Vzz's sign and axis say little."]}, "run_times": {"this_property": ["Our DFT code, r²SCAN single point with electric field gradients (3 atoms, 24,696 k-points): 86 s on 16 vCPUs (Intel Xeon).", "Our DFT code, r²SCAN single point with electric field gradients (3 atoms, 10,368 k-points): 29 s on 4 vCPUs (AMD EPYC).", "Our DFT code, r²SCAN single point (3 atoms, 5,184 k-points): 24 s on 4 vCPUs (AMD EPYC).", "Together these used 26 vCPU-minutes."]}}